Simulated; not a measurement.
{"formula": "ZrMnAl", "space_group": "Imma", "property": "orbital make-up of the electronic states", "method": {"name": "r²SCAN, with Löwdin's projections of the states", "program": "our DFT code", "known_error": "In our tests on 61 crystals, our DFT code and VASP agreed within 0.05 eV on a centre and 1 point on a share nine times in ten, but another choice of orbitals often changes a share by 10 to 60% of itself, and typically moves a centre by 0.1 eV, or by 0.3 for an early metal's d and 0.7 for a metal's p."}, "notes": ["Our DFT code projects the states on free atoms' orbitals, made orthogonal by Löwdin's method, and our own script averages over energy, so counts and shares are approximate.", "A shell's centre is the mean energy of the middle 80% of its filled states, over all its element's atoms, and its marks are the means around their 10% and 90% points. Its count includes its share of the bonds, so a formally empty shell has one too.", "Energies are from the Fermi level, and states are counted down to −12 eV, or −17 for Zr 4d and Al 3p. A shell may have gaps between its marks, so its centre is a mean and needn't be a level. Weight in a distant band can pull a mark far out, and the centre too.", "Densities of states are of both spins, and are converged to about 5%, except beside narrow peaks and in dips. Those at the Fermi level are averaged over about 0.1 eV, so beside a steep edge they take in its tail.", "The rest of the states lies in shells that aren't named, such as most elements' outer s, or in no orbital, as between the atoms. Most metals' empty p shells aren't projected on, so their neighbours' counts and shares take in part of that weight.", "The remaining notes are on the crystal's structure and ground state.", "r²SCAN can give a metal moments that are too large, or that the real one lacks, and can choose the wrong order.", "r²SCAN's large moments on Mn made several metals' volumes over 5% too large in our tests."], "structure": {"cell": {"a": 5.34, "b": 5.307, "c": 7.362}, "sites": [["Zr", "4e", 0, 0.25, 0.6231], ["Mn", "4c", 0.25, 0.25, 0.25], ["Al", "4a", 0, 0, 0]], "relaxed_in": "r²SCAN", "starting_structure": "a calculated one from the Alexandria database"}, "values": {"filled_shells": {"Zr 4d": {"electrons_per_atom": 3.1, "centre_eV": -1.71, "lower_mark_eV": -4.3, "upper_mark_eV": -0.4}, "Mn 3d": {"electrons_per_atom": 5.6, "centre_eV": -2.66, "lower_mark_eV": -3.9, "upper_mark_eV": -0.9}, "Al 3p": {"electrons_per_atom": 2.6, "centre_eV": -2.89, "lower_mark_eV": -6.0, "upper_mark_eV": -0.8}}, "states_at_the_fermi_level_per_eV_per_atom": 0.68, "mean_states_per_eV_per_atom_in_ranges_from_the_fermi_level": {"−1.5 to 0 eV": 0.82, "−0.3 to 0 eV": 0.69, "0 to 0.3 eV": 0.73, "0 to 1.5 eV": 0.76}, "shares_at_the_fermi_level_percent": {"Mn 3d": 40, "Zr 4d": 37, "Al 3p": 10, "the rest": 12}, "states_at_the_fermi_level_per_eV_per_atom_of_its_element": {"Zr 4d": 0.75, "Mn 3d": 0.81, "Al 3p": 0.21}}, "ground_state": {"method": "r²SCAN", "program": "our DFT code", "energy_above_hull_meV_per_atom": 26, "magnetic_order": "ferrimagnetic"}, "notes_on_the_results": {"notes": ["Within 1.5 eV of the Fermi level the density of states, per eV and atom and averaged over about 0.1 eV, is highest (1.13) at −1.00 eV. Within 1.5 eV of the Fermi level it is lowest (0.54) at −0.60 eV.", "The remaining notes are on the crystal's structure and ground state.", "The crystal lies 26 meV per atom above another structure of this formula, one from our own calculations in space group Cmcm."]}, "run_times": {"this_property": ["Our DFT code, r²SCAN single point with density of states (6 atoms, 10×10×10 k-mesh, 18×18×18 k-mesh for the density of states, spin-polarised): 53 s on 16 vCPUs (AMD EPYC)."]}}